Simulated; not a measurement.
{"formula": "Hg2Ge2AsP3", "space_group": "C2", "property": "orbital make-up of the electronic states", "method": {"name": "r²SCAN, with Löwdin's projections of the states", "program": "our DFT code", "known_error": "In our tests on 61 crystals, our DFT code and VASP agreed within 0.05 eV on a centre and 1 point on a share nine times in ten, but another choice of orbitals often changes a share by 10 to 60% of itself, and typically moves a centre by 0.1 eV, or by 0.3 for an early metal's d and 0.7 for a metal's p."}, "notes": ["Our DFT code projects the states on free atoms' orbitals, made orthogonal by Löwdin's method, and our own script averages over energy, so counts and shares are approximate.", "A shell's centre is the mean energy of the middle 80% of its filled states, over all its element's atoms, and its marks are the means around their 10% and 90% points. Its count includes its share of the bonds, so a formally empty shell has one too.", "Energies are from the valence-band top, and states are counted down to −17 eV. A shell may have gaps between its marks, so its centre is a mean and needn't be a level. Weight in a distant band can pull a mark far out, and the centre too.", "The shares of the highest filled and the lowest empty state are means over any states that are degenerate with them. Those within 0.3 eV can differ, since a flatter band nearby can outweigh that state.", "These states are calculated without spin–orbit coupling, which would split Hg 5d.", "The remaining notes are on the crystal's structure and ground state.", "The ground state's two gaps alone don't show whether spin–orbit coupling has inverted the bands."], "caution": "Some of these results are doubtful; see the notes after them.", "values": {"filled_shells": {"Hg 5d": {"electrons_per_atom": 9.9, "centre_eV": -7.33, "lower_mark_eV": -8.0, "upper_mark_eV": -6.0}, "Ge 4s": {"electrons_per_atom": 1.3, "centre_eV": -10.12, "lower_mark_eV": -13.3, "upper_mark_eV": -5.5}, "Ge 4p": {"electrons_per_atom": 2.4, "centre_eV": null, "lower_mark_eV": null, "upper_mark_eV": -2.2}, "As 4s": {"electrons_per_atom": 1.7, "centre_eV": -11.01, "lower_mark_eV": -13.1, "upper_mark_eV": -4.5}, "As 4p": {"electrons_per_atom": 3.8, "centre_eV": -3.07, "lower_mark_eV": -7.5, "upper_mark_eV": -0.8}, "P 3p": {"electrons_per_atom": 3.9, "centre_eV": -3.5, "lower_mark_eV": -7.9, "upper_mark_eV": -0.9}}, "shares_within_0.3_eV_of_the_valence_band_top_percent": {"P 3p": 62, "As 4p": 22, "Hg 5d": 7, "Ge 4p": 3, "the rest": 6}, "shares_within_0.3_eV_of_the_conduction_band_bottom_percent": {"Ge 4s": 22, "P 3p": 12, "As 4p": 8, "As 4s": 6, "Hg 5d": 1, "Ge 4p": 1, "the rest": 51}, "shares_of_the_highest_filled_state_percent": {"P 3p": 65, "As 4p": 21, "Hg 5d": 7, "Ge 4p": 2, "the rest": 4}, "shares_of_the_lowest_empty_state_percent": {"Ge 4s": 25, "As 4s": 7, "As 4p": 6, "P 3p": 3, "Hg 5d": 1, "the rest": 59}}, "structure": {"cell": {"a": 12.421, "b": 5.773, "c": 5.803, "beta": 117.37}, "sites": [["Hg", "4c", 0.1303, 0, 0.8684], ["Ge", "4c", 0.1263, 0.4854, 0.38], ["As", "2a", 0, 0.7164, 0], ["P", "2b", 0, 0.2701, 0.5], ["P", "4c", 0.2494, 0.2365, 0.282]], "relaxed_in": "r²SCAN", "starting_structure": "a calculated one from the Open Quantum Materials Database"}, "ground_state": {"method": "r²SCAN", "program": "our DFT code", "energy_above_hull_meV_per_atom": 22, "magnetic_order": "none"}, "notes_on_the_results": {"notes": ["Part of Ge 4p lies far down, among the s bands, which pull its lower mark down to −11.6 eV, and can pull its centre too, which comes out at −5.49 eV, so neither is given as a value.", "At the conduction-band bottom the band is so light that few k-points lie near it, so the shares within 0.3 eV of it may be off by 10 points.", "The rest of the states lies in shells that aren't named, such as most elements' outer s, or in no orbital, as between the atoms. At the conduction-band bottom it is so large that the named shells are a poor description. Most metals' empty p shells aren't projected on, so their neighbours' counts and shares take in part of that weight.", "The remaining notes are on the crystal's structure and ground state.", "In r²SCAN, a gap as narrow as this crystal's is often half the real one, or less."]}, "run_times": {"this_property": ["Our DFT code, r²SCAN single point with density of states (8 atoms, 7×7×7 k-mesh, 11×11×11 k-mesh for the density of states): 49 s on 16 vCPUs (AMD EPYC)."]}}